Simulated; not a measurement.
{"step": "Ta(N(CH3)2)5* → Ta(N(CH3)2)4* + N(CH3)2*", "face": "ε-TaN(10-11)", "about": "Part of a network of reactions for the thermal atomic layer deposition of TaN on itself. The slab was cut from the crystal at rev-vdW-DF2's lattice (a = 5.210, c = 2.913 Å), and is 9.2 Å thick, with its lowest 58% of atoms held and N outermost. In rev-vdW-DF2 it had the lowest surface energy of 12 endings with the film's own formula, of 4 low-index faces that aren't polar, each in its smallest cell. In rev-vdW-DF2's tests of this slab with Cl, CO and an adatom, a finer k-mesh than the energies' moved an energy of adsorption by up to 0.02 eV (0.7%), a wider cell (where the site was the same) by 0.006 eV (0.3%), and more held layers by 0.03 eV (1.1%), where the percentages are of those energies' mean size. Vibrations are taken on a rigid slab, so by the reduced mass the stretch of a bond to one of its N, other than H's, can be a quarter or more too low. The film is taken to be this form of the crystal, though it may grow in another, or be amorphous.", "method": "Plane-wave PAW DFT in our DFT code. rev-vdW-DF2 made the structures and vibrations, from starts that learned potentials proposed, and r²SCAN+rVV10, optB88-vdW and RPBE are single points on those structures. optB88-vdW is close kin to rev-vdW-DF2, so their agreement shows little, and RPBE has no dispersion, so it binds large fragments too weakly. A star marks what is adsorbed. Each fragment is alone in its cell on a clean face, where a film that grows is crowded and rough. Energies are electronic, with no zero-point energy unless they say so. The slab is Ta84N84, with its lowest 98 atoms held, in a cell of 1.96 nm² by 27.5 Å, with a dipole correction. Its k-mesh is 2×2 shifted for structures and 2×2 shifted for energies, which are extrapolated from a Gaussian smearing of 0.2 eV. Each energy had a search for lower electronic states. rev-vdW-DF2's also tested for a magnet, and the other methods have spin only where it found one. Wavenumbers are with the slab held still, so by the reduced mass the stretch of a bond to one of its atoms is too low, by up to about half where that atom is much the lighter. Reactants and products are each at their lowest found, and apart, from runs that aren't among those timed here. For a metal complex that any cycle doses, a whole silane, H2, O2, O3 and N2O, that is only among the forms in which it lands from the gas. Free molecules and solids were relaxed in rev-vdW-DF2 too, in cells and meshes of their own, and each method has one cutoff for them and the slab. Atoms count as bonded within 1.22 times the sum of their covalent radii plus 0.1 Å, and hollows of different stacking aren't told apart.", "search": "The learned potential PET-MAD began 18 scans and 40 guesses with the bonds half made, and refined the lowest, which it also tried at 24 other places. Another learned potential climbed from 32 copies of the lowest tops. DFT tried 3 of the lowest paths, and a lower one may exist. Moves between sites and conformers are taken to be faster than the step. One calculator jumped between all these structures, which is the likely cause of any warning on its trajectory's energy.", "known_errors": ["Against 15 barriers of small molecules on Ru, Rh, Ir and NiAl, derived from measurements (three are those of functionals that match molecular beams, one of them RPBE), the mean absolute error was 0.41 eV (46% of the mean size) in rev-vdW-DF2, 0.50 (55%) in r²SCAN+rVV10, 0.35 (39%) in optB88-vdW and 0.16 (18%) in RPBE. On average rev-vdW-DF2 put the 7 from the gas 0.56 eV (77%) too low, the 5 splittings on the surface 0.29 eV (31%) too low and the 3 recombinations 0.28 eV (22%) too high. In rev-vdW-DF2, 29 differences between them of over 0.2 eV (0.87 on average) were 58% off, and 86% had the right sign. So rev-vdW-DF2 missed our pass mark (0.2 eV and 25%, with differences under 50% off and 85% right in sign). RPBE met it. Trends between faces are barely tested. No measured case had a halogen, a precursor or a large ligand, or was on Mo or a silicide.", "In all 26 whole reactions that were checked against tabulated enthalpies (of metal halides, carbonyls and RuO₄), all four methods put the way from the gaseous precursor to the film too far uphill, by a mean 1.6 to 1.9 eV a molecule (47% to 57% of the mean size). Their spread doesn't show this error, and how it's shared among the steps is unknown.", "A random 162 steps were searched again on PET-MAD alone, about three times as hard and from another seed. In rev-vdW-DF2 its top was over 0.1 eV lower (about 14% of a typical barrier) in 24, and that much higher in 11. Only 10 of the lower ones were converged saddles that lead to the products, and those were at most 0.5 eV lower.", "As a test of the program alone, VASP made r²SCAN+rVV10 single points on the same structures for 1099 steps of smaller fragments without spin. Its barriers differed from our DFT code's by a mean 0.004 eV (0.6% of their mean size), and by at most 0.03."], "outcome": "The top is a saddle that was converged on DFT's forces, with a negative curvature along its mode. DFT relaxations from its two sides gave the structures before and after it. Those could stop at 0.05 eV/Å, so either may be a shelf and no true minimum.", "top_above_the_free_molecule_eV": {"rev-vdW-DF2": -2.42, "r²SCAN+rVV10": -2.91, "optB88-vdW": -2.68, "RPBE": 0.59, "range": "3.50 eV, 163% of their mean size (0.49 eV without RPBE)", "signs": "differ, but only by RPBE's"}, "reaction_energy_eV": {"rev-vdW-DF2": -2.47, "r²SCAN+rVV10": -2.53, "optB88-vdW": -2.54, "RPBE": -2.86, "range": "0.39 eV, 15% of their mean size (0.07 eV without RPBE)", "signs": "agree"}, "in_rev-vdW-DF2": {"apart": {"Ta(N(CH3)2)5*": "Ta to 1 N and 2 Ta; N to 1 Ta (×2); C to 1 Ta; H to 1 Ta", "Ta(N(CH3)2)4*": "Ta to 1 N and 4 Ta; N to 1 Ta (×2)", "N(CH3)2*": "N to 1 Ta"}, "along_the_path": {"before": {"eV_against_the_top_on_the_structures_mesh": -0.01, "parting_Ta1–N15_Å": 2.51, "bonded": "Ta to 1 N and 1 Ta; C to 1 Ta (×2); H to 1 Ta (×2); N to 1 Ta"}, "top": {"eV_against_the_top_on_the_structures_mesh": 0.0, "parting_Ta1–N15_Å": 2.75, "bonded": "Ta to 1 N and 1 Ta; C to 1 Ta (×2); H to 1 Ta (×2); N to 1 Ta"}, "after": {"eV_against_the_top_on_the_structures_mesh": -0.28, "parting_Ta1–N15_Å": 4.23, "bonded": "Ta to 1 N and 1 Ta; C to 1 Ta (×2); H to 1 Ta (×2); N to 2 Ta"}}, "at_the_top": {"bonds_to_the_slab_Å": {"Ta1–N(s)": [2.21], "Ta1–Ta(s)": [3.45], "C7–Ta(s)": [2.76], "H8–Ta(s)": [2.25], "N15–Ta(s)": [2.12], "C34–Ta(s)": [2.69], "H37–Ta(s)": [2.23]}, "own_bonds_Å": {"Ta1–N6": 2.03, "C2–N6": 1.46, "N6–C7": 1.45, "Ta1–N15": 2.75, "C11–N15": 1.47, "N15–C16": 1.48, "Ta1–N24": 2.06, "C20–N24": 1.46, "N24–C25": 1.45, "Ta1–N33": 2.11, "C29–N33": 1.47, "N33–C34": 1.44, "C34–H37": 1.14, "Ta1–N42": 2.1, "C38–N42": 1.46, "N42–C43": 1.44}, "bader_charge_e": -0.11, "bader_charges_e": {"Ta1": 2.51, "C2": 0.33, "N6": -1.1, "C7": 0.27, "C11": 0.31, "N15": -1.19, "C16": 0.3, "C20": 0.34, "N24": -1.1, "C25": 0.34, "C29": 0.33, "N33": -1.1, "C34": 0.26, "C38": 0.32, "N42": -1.12, "C43": 0.33}, "work_function_eV": {"clean": 4.27, "with_it": 3.46}, "d_band_centre_of_the_bonded_atoms_when_clean_eV": 0.78, "largest_move_of_a_slab_atom_Å": 0.17, "wavenumbers_cm-1": "51i 31 46 65 77 82 98 100 125 142 146 150 168 185 187 201 213 222 231 234 237 249 255 259 268 274 278 292 294 302 308 315 330 334 335 339 357 365 394 401 408 424 454 514 516 529 548 554 902 925 931 936 956 1008 1009 1021 1030 1037 1049 1054 1056 1063 1066 1085 1093 1097 1106 1110 1115 1116 1120 1123 1132 1196 1211 1218 1225 1244 1324 1335 1355 1360 1378 1381 1391 1394 1396 1401 1404 1408 1409 1412 1420 1425 1426 1429 1436 1439 1441 1444 1449 1450 1458 1460 1463 1468 1483 1501 2488 2616 2658 2787 2832 2846 2853 2855 2861 2866 2872 2876 2883 2894 2903 2905 2906 2910 2915 2919 2945 2954 3005 3031 3041 3049 3060 3061 3077 3085", "structure_Å": "Ta1 0.00 0.00 2.33; C2 -0.85 2.92 3.15; H3 -1.69 2.37 3.59; H4 -1.25 3.69 2.46; H5 -0.33 3.46 3.97; N6 0.08 2.02 2.46; C7 1.21 2.82 2.04; H8 0.84 3.71 1.45; H9 1.96 2.21 1.49; H10 1.75 3.28 2.89; C11 -1.53 -3.17 2.14; H12 -1.68 -4.21 1.80; H13 -2.37 -2.56 1.79; H14 -1.53 -3.16 3.25; N15 -0.25 -2.64 1.63; C16 0.80 -3.51 2.20; H17 0.72 -3.53 3.30; H18 1.80 -3.19 1.91; H19 0.67 -4.55 1.85; C20 -0.81 0.16 5.35; H21 -1.38 -0.55 5.99; H22 -1.50 0.88 4.93; H23 -0.11 0.70 6.02; N24 -0.05 -0.54 4.32; C25 0.79 -1.53 4.96; H26 1.29 -1.10 5.85; H27 1.56 -1.90 4.28; H28 0.19 -2.39 5.32; C29 -2.92 -0.73 3.47; H30 -3.47 -0.08 4.19; H31 -2.32 -1.45 4.03; H32 -3.70 -1.28 2.90; N33 -2.09 0.08 2.57; C34 -3.00 1.02 1.96; H35 -3.63 1.54 2.71; H36 -2.44 1.78 1.38; H37 -3.74 0.45 1.30; C38 2.63 0.66 3.79; H39 3.08 -0.02 4.53; H40 1.87 1.27 4.29; H41 3.44 1.33 3.44; N42 2.07 -0.08 2.66; C43 3.12 -0.92 2.13; H44 3.98 -0.31 1.76; H45 3.54 -1.59 2.92; H46 2.77 -1.55 1.31; Ta(s) -0.12 -2.08 -0.42; N(s) 0.39 -0.16 0.16; Ta(s) 1.90 3.56 -0.53; Ta(s) -3.71 1.70 -0.55"}}, "notes": ["Whatever has over nine atoms other than H is in a wider cell than the rest. Each energy is taken against its own cell's clean slab.", "In RPBE the reactant lies above the free molecule at this structure, so that method's rates here mean little.", "In RPBE the top lies below the reactants or the products, so the barrier is only the rise to the higher of those."], "run_times": ["a search for a fragment's poses with the learned potential PET-MAD (214 atoms): 3,731 s on 16 vCPUs (Intel Xeon).", "a search for a step's saddles with the learned potential PET-MAD (214 atoms): 3,609 s on 16 vCPUs (AMD EPYC).", "rev-vdW-DF2 search for a saddle and its ends in our DFT code, with the learned potential PET-MAD choosing the steps, 3 runs (214 atoms): 4,200 to 10,851 s each on 16 vCPUs (AMD EPYC, Intel Xeon).", "rev-vdW-DF2 relaxation of a slab in our DFT code (168 atoms): 202 s on 16 vCPUs (Intel Xeon).", "a run of our DFT code that needed more memory, 2 runs (168 to 214 atoms): 268 to 312 s each on 16 vCPUs (AMD EPYC, Intel Xeon).", "rev-vdW-DF2 single point on a slab in our DFT code, with a search for lower electronic states, 2 runs (168 to 214 atoms): 770 to 890 s each on 32 vCPUs (AMD EPYC, Intel Xeon).", "r²SCAN+rVV10 single point on a slab in our DFT code, with a search for lower electronic states, 2 runs (168 to 214 atoms): 602 to 1,000 s each on 16 vCPUs (Intel Xeon).", "optB88-vdW single point on a slab in our DFT code, with a search for lower electronic states, 2 runs (168 to 214 atoms): 496 to 718 s each on 16 vCPUs (Intel Xeon).", "RPBE single point on a slab in our DFT code, with a search for lower electronic states, 2 runs (168 to 214 atoms): 431 to 576 s each on 16 vCPUs (Intel Xeon).", "rev-vdW-DF2 single point on a slab in our DFT code, with a search for lower electronic states (168 atoms): 192 s on 16 vCPUs (AMD EPYC).", "searches for saddles and their ends with a learned potential, and not DFT (214 atoms): 44 s on one shared H100.", "rev-vdW-DF2 relaxation of a held top in our DFT code, with the learned potential PET-MAD choosing the steps (214 atoms): 338 s on 16 vCPUs (AMD EPYC).", "rev-vdW-DF2 force constants of an adsorbate by finite differences in our DFT code, 8 runs (214 atoms): 4,828 to 13,007 s each on 16 vCPUs (Intel Xeon)."]}